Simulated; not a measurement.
{"formula": "BaSr2WO6", "space_group": "P2_1/c", "property": "spin–orbit splittings at the band edges", "method": {"name": "r²SCAN with spin–orbit coupling", "program": "dft", "known_error": "In our tests on 11 semiconductors with no atom heavier than tellurium, r²SCAN's split-off energies were typically 5% under the measured ones (in Carrier and Wei, arXiv:cond-mat/0403409), while its gaps are usually too narrow, and its spin splittings have had only one test against measurement (Sakano et al., arXiv:1205.3005)."}, "notes": ["The bands, and so the gap, were made self-consistent with spin–orbit coupling, with no atom moved.", "The crystal has an inversion, which with time reversal keeps every level twofold, so no band's spins are split.", "Coordinates of k are in the reciprocal axes of the conventional cell.", "The remaining notes are on the crystal's structure and ground state.", "In a wide-gap oxide of Ti, V, Nb, Ta, Mo or W, the gap in r²SCAN is typically 0 to 15% below the measured edge of absorption, by our tests."], "values": {"r²SCAN_gap_without_the_coupling_eV": 3.35, "r²SCAN_gap_with_the_coupling_eV": 3.3, "valence_top_at": "zone-boundary point k = (0.5, 0, 0)", "conduction_bottom_at": "Γ", "valence_spin_splitting_meV": 0, "valence_spin_splitting_coefficient_α_eV_Å": 0, "conduction_spin_splitting_meV": 0, "conduction_spin_splitting_coefficient_α_eV_Å": 0}, "structure": {"cell": {"a": 5.848, "b": 6.309, "c": 10.252, "beta": 123.88}, "sites": [["Ba", "2a", 0, 0, 0], ["Sr", "4e", 0.2207, 0.0464, 0.733], ["W", "2d", 0.5, 0, 0.5], ["O", "4e", 0.1896, 0.1566, 0.4663], ["O", "4e", 0.262, 0.7477, 0.909], ["O", "4e", 0.4103, 0.0842, 0.295]], "relaxed_in": "r²SCAN", "starting_structure": "a calculated one from the Alexandria database"}, "ground_state": {"method": "r²SCAN", "program": "dft", "energy_above_hull_meV_per_atom": 77, "magnetic_order": "none"}, "notes_on_the_results": {"notes": ["Without the coupling, neither edge is a threefold level that lies clear of the other bands, so no split-off energy is given."]}, "run_times": {"this_property": ["r²SCAN+SOC single point with band energies (20 atoms, 36 k-points, with a search for the band edges over many further k-points): 17 s on 16 vCPUs (AMD EPYC)."]}}